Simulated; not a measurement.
{"formula": "BaPd(SO4)2", "space_group": "C2/m", "property": "point defect", "of": {"defect": "Pd on Ba's site"}, "method": {"name": "r²SCAN supercell at one k-point, searched from several starting structures in PBEsol, corrected for its size, and set against HSE06's band edges", "program": "VASP 6.6.1, with our DFT code for the band edges and the permittivity, and pydefect 0.10.1 for the correction"}, "notes": ["Charges from +2 to −2 were calculated, in a supercell of 48 atoms whose images lie 9.6 Å apart. There, at one mean-value k-point, away from Γ, VASP relaxed 23 defect structures with PBEsol, and then, with r²SCAN, the best at each charge that the defect held. A relaxation stops, often at its first step in the second functional, once it is predicted to gain under 4 meV more in the first or 8 meV in the second, and that gain is counted. One that runs out of steps may have up to 50 meV left. The size correction (after Kumagai and Oba) uses a static permittivity of 4.9 to 8.3 by axis.", "Each charge's spin was chosen at a k-point that splits degenerate levels, and in PBEsol unless another came close there, so a higher one may be the true one. An electron that might trap itself beside it wasn't sought. Only the nearest neighbours are listed, so longer bonds may be left out.", "The remaining notes are on the crystal's structure and ground state.", "In our tests on compounds of Rh, Ir, Pd, Pt or Au with oxygen or a halogen, the gap in r²SCAN was typically 30 to 50% narrower than HSE06's, which may itself be too wide."], "caution": "Some of these results are doubtful; see the notes after them.", "values": {"stable_charges": null, "transition_levels": null, "formation_energy_with_fermi_level_at_valence_band_top_eV": null, "formation_energy_with_fermi_level_in_mid_gap_eV": null}, "structure": {"cell": {"a": 10.408, "b": 5.069, "c": 8.14, "beta": 118.7}, "sites": [["Ba", "2a", 0, 0, 0], ["Pd", "2c", 0, 0, 0.5], ["S", "4i", 0.406, 0, 0.232], ["O", "4i", 0.285, 0, 0.2724], ["O", "4i", 0.3637, 0, 0.0317], ["O", "8j", 0.0027, 0.2606, 0.314]], "relaxed_in": "r²SCAN", "starting_structure": "a calculated one from the Alexandria database"}, "ground_state": {"method": "r²SCAN", "program": "our DFT code", "energy_above_hull_meV_per_atom": 25, "magnetic_order": "none"}, "notes_on_the_results": {"notes": ["The band edges are HSE06's, by our DFT code, 3.3 eV apart. Aligned by the mean electrostatic potential, HSE06's valence-band top lies 1.08 eV below r²SCAN's, and its conduction-band bottom 0.68 eV above r²SCAN's, whose gap is 1.57 eV with the supercell's settings. Unless it is said below, a deep level stays put while those edges move, so its depth changes by that edge's shift.", "The defect's levels aren't settled, since at a charge of −2 a run didn't finish or didn't settle.", "The study goes on without counting those runs of the defect, so none of the numbers below is settled. As the Fermi level rises through the gap, the defect's charge goes from +1 to 0, then −1. (+1/0) lies 0.67 eV above the valence-band top and 2.65 eV below the conduction-band bottom: its hole traps itself on a single Pd (one with 4 O neighbours). That comes from the closed shell's own orbital, counted from the band edge, which avoids the self-interaction that spreads such a carrier. This level moves with that edge, so HSE06's shift is no part of its depth. This study doesn't try the perfect crystal, which may trap a hole as deeply by itself. (0/−1) lies 2.27 eV above the valence-band top and 1.06 eV below the conduction-band bottom.", "At a charge of 0, it has 4 O at 2.00 to 2.11 Å, where Ba had 10 O at 2.72 to 2.98 Å (of which 6 O are now 3.29 to 4.62 Å away), and lies 1.8 Å off the site. At a charge of −1, with one unpaired electron and 82% of the atoms' spin on one Pd, it has 4 O at 2.17 to 2.36 Å, where Ba had 10 O at 2.72 to 2.98 Å (of which 6 O are now 3.30 to 4.54 Å away), and lies 1.8 Å off the site. At a charge of +1 the defect has the trapped hole. 74% of its orbital is on one Pd, with 8% on one O nearby. The Pd's 4 bonds to O, of 2.00 to 2.03 Å, shorten by between 0.02 and 0.06 Å.", "Formation energy, not settled: 1.08 eV with the Fermi level in mid-gap (0.41 eV at the valence-band top and 0.02 eV at the conduction-band bottom), under the conditions of growth that favour the defect most, with chemical potentials, counted from the elements at 0 K, of −0.07 eV for Pd and −8.37 eV for Ba, in equilibrium with solid BaSO₄ from the Materials Project and solid PdSO₄ from OQMD. These energies put the crystal 25 meV per atom above its competing phases of other formulas, which is within the functional's error, so it is taken as level with them, which narrows the chemical potentials' range or fixes them.", "At a charge of −1 the defect can capture a hole from the valence-band top, which frees 2.27 eV. Its luminescence isn't settled, since its levels aren't, so these numbers are only for information. The atoms then move, by 4.0 amu^½ Å in mass-weighted distance, and give 1.09 eV to phonons, so the emission peaks at 1.17 eV. Of that relaxation, 0.34 eV is the correction for the cell's size, mostly for the ions' polarisation beyond it. The motion and its forces are only those within the cell. By the forces that set off that motion, the phonons' mean energy is 52 meV, and so the Huang–Rhys factor is 21. That makes the band 0.56 eV wide at half its height in the cold, and 0.64 eV at 300 K. The two states' parabolas cross 0.31 eV up, which is the classical barrier to capture without light. Any error in HSE06's gap passes into these energies.", "At a charge of −2 at least one starting structure didn't settle, or rearranged the whole cell, and is left out. Where Pd has a partly filled d or f shell, its levels are less sure, since r²SCAN misplaces such a shell."], "on_the_method": {"known_error": "This sort of defect wasn't checked systematically, but donors' levels deeper than 0.1 eV were 0.4 eV from measured ones on average, and anion vacancies' 0.6 eV; formation energies were 0.5 eV off for Schottky and Frenkel pairs, nearly all in halides, and a like calculation of neutral oxygen vacancies was 0.8 eV off."}}, "run_times": {"this_property": ["Our DFT code, r²SCAN single point (12 atoms, 60 k-points): 12 s on 4 vCPUs (Intel Xeon).", "Our DFT code, HSE06 single point with band energies (12 atoms, 60 k-points, bands at 2 k-points): 52 s on 16 vCPUs (Intel Xeon).", "Our DFT code, r²SCAN single point with band energies (12 atoms, 100 k-points, bands at 4 k-points): 12 s on 4 vCPUs (Intel Xeon).", "Our DFT code, r²SCAN DFPT Γ-point phonons, permittivity and Born charges with their ground state (12 atoms, 100 k-points, further k-points of its own for the field's response): 56 s on 16 vCPUs (Intel Xeon).", "pydefect, finite-size charge corrections, 26 runs: 2 to 3 s each on 4 vCPUs (AMD EPYC), summing to 69 s.", "Its runs, timed or not, include those on the perfect crystal, and any on an element, but not those behind its hull of competing phases."]}}